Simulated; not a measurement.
{"formula": "TaAlB", "space_group": "Cmcm", "property": "electric field gradients and quadrupole couplings", "method": {"name": "r²SCAN", "program": "dft", "known_error": "In our tests on 74 crystals, 83 quadrupole couplings of various elements lay typically 10% from the measured ones, and within 25% four times in five, though small ones can be far off."}, "notes": ["The gradients are for atoms at rest. Vzz is the tensor's principal value of largest size. A coupling is the size of eQVzz/h, for the isotope's tabulated quadrupole moment Q (Stone, IAEA, INDC(NDS)-0833, 2021).", "Spin–orbit coupling is left out, which can move the gradients at and beside Ta. In our tests it moved some heavy elements' by next to nothing, and Bi's in Bi₂Se₃ by over half."], "caution": "Some of these results are doubtful; see the notes after them.", "values": {"sites": {"Ta": {"Vzz_1e21_V_per_m2": -12.0, "asymmetry": 0.55, "isotope": "181Ta", "quadrupole_coupling_size_MHz": 919, "highest_NQR_line_MHz": 191}, "Al": {"Vzz_1e21_V_per_m2": -0.89, "asymmetry": 0.46, "Vzz_axis": "along b (towards a neighbouring B)", "isotope": "27Al", "quadrupole_coupling_size_MHz": 3.14, "highest_NQR_line_MHz": 0.909}, "B": {"Vzz_1e21_V_per_m2": 0.45, "asymmetry": 0.75, "isotope": "11B", "quadrupole_coupling_size_MHz": 0.446, "highest_NQR_line_MHz": 0.243}}}, "structure": {"cell": {"a": 3.312, "b": 14.557, "c": 3.095}, "sites": [["Ta", "4c", 0, 0.0889, 0.25], ["Al", "4c", 0, 0.2989, 0.25], ["B", "4c", 0, 0.4688, 0.25]], "relaxed_in": "r²SCAN", "starting_structure": "a calculated one from the Alexandria database"}, "ground_state": {"method": "r²SCAN", "program": "dft", "energy_above_hull_meV_per_atom": 58, "magnetic_order": "none"}, "notes_on_the_results": {"notes": ["By Löwdin's projections, Al's p orbital along the axis of Vzz holds 0.76 electrons, and the two across it 0.72 each on average. These counts move charge from anions to cations, so they compare only between sites with like neighbours, and to about 0.03 electron. In our tests an imbalance of under 0.2 electron followed the gradient poorly.", "At Ta and B, a coarser mesh of k-points may change the gradient by up to a quarter, or by 0.04 × 10²¹ V/m² where it is small."]}, "run_times": {"this_property": ["r²SCAN single point with electric field gradients, 2 runs (6 atoms): 7 s (2,720 k-points) and 9 s (5,400 k-points) on 16 vCPUs (AMD EPYC).", "r²SCAN single point (6 atoms, 1,200 k-points): 12 s on 4 vCPUs (AMD EPYC).", "Together these used 5.1 vCPU-minutes."]}}